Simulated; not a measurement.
{"formula": "MgMoN2", "space_group": "P6_3/mmc", "property": "Raman spectrum", "method": {"name": "harmonic modes at Γ, from force constants, Born charges and Raman tensors by perturbation theory in r²SCAN, with Placzek's formula for a powder's areas at 532 nm and 300 K, off resonance", "program": "The DFT code, with our own scripts for the modes, their symmetries and their areas", "known_error": "In our tests on 40 insulators, half of 110 measured Raman lines were met within 1.4%, and nine in ten within 7%; the line of largest area was the one that is measured strongest in 8 of 10 crystals (whose spectra we took from memory), and no efficiency was set against a measured one."}, "notes": ["Strongest means of largest area. Widths aren't calculated, and a narrow line may stand taller."], "caution": "Some of these results are doubtful; see the notes after them.", "structure": {"cell": {"a": 2.909, "c": 10.527}, "sites": [["Mg", "2a", 0, 0, 0], ["Mo", "2c", "1/3", "2/3", 0.25], ["N", "4f", "1/3", "2/3", 0.6275]], "relaxed_in": "r²SCAN", "starting_structure": "a measured one from the Crystallography Open Database"}, "values": {"lines_allowed_by_symmetry": 4, "strongest_line_cm-1": 575, "strongest_line_percent_of_area": 86, "strongest_line_efficiency_1e-9_per_cm_per_sr": 4400, "total_efficiency_1e-9_per_cm_per_sr": 5100, "lines": [{"frequency_cm-1": 123, "symmetry": "E2g", "area_percent_of_strongest": 5, "kinetic_energy_and_motion": "Mo 85%, N 15%"}, {"frequency_cm-1": 538, "symmetry": "E1g", "area_percent_of_strongest": 7, "kinetic_energy_and_motion": "N 100%; stretches Mo–N and Mg–N"}, {"frequency_cm-1": 575, "symmetry": "E2g", "area_percent_of_strongest": 100, "kinetic_energy_and_motion": "N 85%, Mo 15%; stretches Mo–N"}, {"frequency_cm-1": 779, "symmetry": "A1g", "area_percent_of_strongest": 4, "kinetic_energy_and_motion": "N 100%; stretches Mo–N and Mg–N"}], "optical_modes_by_where_symmetry_allows_them": {"Raman": "A1g + E1g + 2E2g", "infrared": "2A2u + 2E1u", "neither Raman nor infrared": "2B1g + 2B2u + 2E2u"}, "mean_electronic_permittivity": 11.16}, "ground_state": {"method": "r²SCAN", "program": "dft", "energy_above_hull_meV_per_atom": 0, "magnetic_order": "none"}, "notes_on_the_results": {"notes": ["With a least direct gap of only 1.79 eV in r²SCAN, the Raman strengths are rough, and in our test a gap of 1.2 eV gave ZnO the wrong strongest line. They grow fast as a gap narrows, so any error in the gap shows in them, and a laser of 2.33 eV that is near the real gap, or above it, gives other strengths, by resonance.", "A separate calculation of its harmonic spectrum, by frozen waves, found no imaginary mode at its own wavevectors.", "The remaining notes are on the crystal's structure and ground state.", "At its size, the gap in r²SCAN is typically 20 to 40% too narrow, by our tests, and can be under half the real one."]}, "run_times": {"this_property": ["r²SCAN DFPT Γ-point phonons, permittivity and Born charges with their ground state (8 atoms, 243 k-points, 400-point k-mesh for the field's response in a reduced basis): 36 s on 16 vCPUs (AMD EPYC).", "r²SCAN DFPT Raman tensors and χ⁽²⁾ with their ground state (8 atoms, 192 k-points, 2,400-point k-mesh for the field's response in a reduced basis): 17 min on 16 vCPUs (AMD EPYC).", "Together these used 4.7 vCPU-hours."]}}